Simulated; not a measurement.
{"formula": "Sr2(NO3)(OH)3", "space_group": "P-62m", "property": "Seebeck coefficient against doping and temperature", "of": {"carriers": "electrons"}, "method": {"name": "Boltzmann equation at a constant relaxation time, on HSE06's bands with spin–orbit coupling, as our own script fitted them to its levels and r²SCAN's", "program": "The DFT code and BoltzTraP2 26.3.1", "known_error": "In our only tests with gaps over 1 eV in r²SCAN, on three oxides and TiCoSb, whose gaps reach 2.2 eV, it fell short of all 14 measured coefficients, typically by a third."}, "notes": ["BoltzTraP2 interpolated the bands from 51 k-points that symmetry leaves distinct, and misses further points near the edges by about 2 meV.", "Each mass is that of one parabolic band with as many electrons and the same conductivity or Seebeck coefficient.", "The values without an axis are for grains of all orientations side by side.", "While one sign of carrier conducts, the coefficient depends on how the relaxation time changes with energy, and not on its length. The second set of values has scattering in proportion to the density of states, which in doped crystals missed measurements by more, nearly always falling short, and sometimes had the wrong sign.", "The highest power factor is sought among the dopings of 10¹⁷ to 10²¹ per cm³ that give the coefficient the carriers' own sign, and leave the Fermi level within 0.5 eV of the gap.", "Doping only moves the Fermi level in the static crystal's bands, which is crude at 10²¹ per cm³. Phonon drag and polarons are left out, and whether the crystal can be so doped or so heated isn't calculated.", "The remaining notes are on the crystal's structure and ground state.", "The gap in r²SCAN is typically 20 to 30% too narrow, by our tests."], "values": {"net_doping_per_cm3": [1e+18, 1e+19, 1e+20, 1e+21], "seebeck_coefficient_microvolt_per_K": {"300 K": [-610, -413, -222, -75], "600 K": [-705, -507, -311, -132], "900 K": [-752, -554, -356, -166]}, "seebeck_coefficient_with_scattering_by_density_of_states_microvolt_per_K": {"300 K": [-547, -350, -162, -17], "600 K": [-640, -442, -246, -74], "900 K": [-698, -500, -303, -121]}, "seebeck_coefficient_by_axis_microvolt_per_K": {"a": {"300 K": [-602, -404, -212, -52], "600 K": [-676, -478, -280, -87], "900 K": [-710, -511, -313, -112]}, "c": {"300 K": [-626, -428, -239, -103], "600 K": [-740, -542, -347, -170], "900 K": [-789, -591, -393, -201]}}, "conductivity_over_relaxation_time_1e18_per_ohm_m_s": {"300 K": [0.0098, 0.097, 0.94, 7.0], "600 K": [0.0071, 0.071, 0.69, 5.5], "900 K": [0.0053, 0.053, 0.52, 4.5]}, "conductivity_over_relaxation_time_by_axis_1e18_per_ohm_m_s": {"a": {"300 K": [0.0093, 0.092, 0.88, 5.7], "600 K": [0.0058, 0.058, 0.56, 3.8], "900 K": [0.0037, 0.037, 0.36, 2.6]}, "c": {"300 K": [0.011, 0.11, 1.1, 9.6], "600 K": [0.0096, 0.096, 0.95, 8.9], "900 K": [0.0086, 0.086, 0.85, 8.1]}}, "fermi_level_above_the_conduction_band_bottom_eV": {"300 K": [-0.12, -0.06, 0.01, 0.11], "600 K": [-0.31, -0.19, -0.06, 0.08], "900 K": [-0.52, -0.34, -0.16, 0.04]}, "conductivity_mass_in_electron_masses": {"300 K": [2.9, 2.9, 3.0, 4.0], "600 K": [4.0, 4.0, 4.1, 5.1], "900 K": [5.3, 5.3, 5.4, 6.3]}, "seebeck_mass_in_electron_masses": {"300 K": [2.5, 2.5, 2.5, 2.6], "600 K": [2.6, 2.6, 2.6, 2.5], "900 K": [2.5, 2.5, 2.5, 2.4]}, "highest_power_factor_over_relaxation_time_1e10_W_per_m_K2_s": {"300 K": 5.4, "600 K": 10, "900 K": 12}, "doping_at_that_power_factor_per_cm3": {"300 K": 3e+20, "600 K": 6e+20, "900 K": 8e+20}, "seebeck_coefficient_at_that_power_factor_microvolt_per_K": {"300 K": -150, "600 K": -173, "900 K": -184}, "gap_of_these_bands_eV": 4.73}, "structure": {"cell": {"a": 6.596, "c": 3.555}, "sites": [["Sr", "2c", "1/3", "2/3", 0], ["N", "1a", 0, 0, 0], ["H", "3g", 0.3082, 0, 0.5], ["O", "3f", 0.8102, 0, 0], ["O", "3g", 0.4543, 0, 0.5]], "relaxed_in": "r²SCAN", "starting_structure": "a measured one from the Crystallography Open Database"}, "ground_state": {"method": "r²SCAN", "program": "dft", "energy_above_hull_meV_per_atom": 0, "magnetic_order": "none"}, "notes_on_the_results": {"notes": ["The bands are r²SCAN's, corrected by a fit to HSE06's own levels at 50 k-points. Near the edges the fit misses a point that is left out of it by about 2 meV, on average.", "The bands have a gap of 4.73 eV, against a gap of 3.38 eV in r²SCAN with spin–orbit coupling.", "Within 0.3 eV of their bottom, the conduction bands have minima at A (one valley). Valleys with a barrier of under 15 meV between them count as one."]}, "run_times": {"this_property": ["r²SCAN+SOC single point with band energies, 3 runs (12 atoms, 112 k-points): from 7 s (bands at 12 k-points) to 13 s (bands at 60 k-points) on 16 vCPUs (AMD EPYC), summing to 31 s.", "r²SCAN+SOC single point with band energies (12 atoms, 112 k-points, bands at 4 k-points): 12 s on 4 vCPUs (AMD EPYC).", "Gaussian-process model of a hybrid's correction to the bands, 3 runs: 1 to 2 s each on 4 vCPUs (AMD EPYC), summing to 4 s.", "HSE06+SOC single point with band energies, 2 runs (12 atoms, 54 k-points, light settings): 78 s (bands at 17 k-points) and 1.8 min (bands at 21 k-points) on 16 vCPUs (AMD EPYC).", "BoltzTraP2, band interpolation and Boltzmann transport (12 atoms, 16 bands, 51 irreducible k-points): 10 s on 4 vCPUs (AMD EPYC).", "BoltzTraP2, band interpolation and search for valleys (12 atoms, 16 bands, 51 irreducible k-points): 2 s on 4 vCPUs (AMD EPYC).", "Together these used 60 vCPU-minutes."]}}